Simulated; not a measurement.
{"formula": "Ba(O2)5", "space_group": "P4/mmm", "property": "relaxed structure and formation energy", "method": {"name": "r²SCAN+rVV10", "program": "dft", "known_error": "On layered crystals in our tests, it missed measured formation enthalpies by 0.08 eV per atom and volumes by 1.9% on average. Its competing phases and elements may have used one too. Put on one zero, their energies agreed within 0.13 meV per atom in nine of ten, but about one magnetic run in fifty ended in another state."}, "notes": ["A learned potential took the relaxation's first steps, and DFT finished it. No distortion of lower symmetry was looked for, except any that an order of spins or orbitals brings, so the crystal may be unstable against one.", "The hull is built from a list of measured and predicted phases of these elements, in the same method. Most of those were relaxed by a learned potential and then loosely by DFT, which in a few left the potential's cell as it was.", "A label such as O1 counts that element's sites, in the structure's order.", "The formation energy is relative to bcc Ba and O₂ molecules.", "A real form can lie above another if it is made at high pressure or temperature. DFT can also misrank two forms, as r²SCAN puts rutile above anatase, and hcp Co above bcc.", "Its gap is called direct or indirect in the zone of the magnetic cell, which is twice as large as the crystal's primitive cell and folds its bands.", "Where the moments lie on non-metals, the gap in r²SCAN+rVV10 can be far narrower than a hybrid functional's.", "r²SCAN+rVV10 can choose the wrong magnetic order, or give one to a crystal that really has none."], "caution": "Some of these results are doubtful; see the notes after them.", "structure": {"cell": {"a": 6.147, "c": 5.133}, "sites": [["Ba", "1a", 0, 0, 0], ["O", "2h", 0.5, 0.5, 0.1176], ["O", "8s", 0.3989, 0, 0.2035]], "relaxed_in": "r²SCAN+rVV10", "before_relaxation": {"source": "a calculated one from the Alexandria database", "space_group": "P4/mmm", "cell": {"a": 6.28, "c": 5.554}, "sites": [["Ba", "1a", 0, 0, 0], ["O", "2h", 0.5, 0.5, 0.1109], ["O", "8s", 0.399, 0, 0.1907]]}}, "values": {"formation_energy_eV_per_atom": -0.452, "energy_above_hull_meV_per_atom": 189, "cohesive_energy_eV_per_atom": 3.24, "band_gap_eV": 0.17, "gap_is_direct": true, "least_direct_gap_eV": 0.17, "density_g_per_cm3": 2.55, "volume_Å3_per_atom": 17.63, "magnetic_order": "antiferromagnetic", "kind_of_order_is_decided_in_this_method": false, "net_moment_μB_per_formula_unit": 0.0, "dimensions_of_bonding": 2, "is_polar": false, "nearest_neighbours_Å": {"O–O": 1.21, "Ba–O": 2.67}, "neighbours": {"Ba": "8 O at 2.67 Å", "O1": "1 O at 1.21 Å", "O2": "1 O at 1.24 Å and 1 Ba at 2.67 Å"}, "lowest_mixture_of_other_formulas": [{"formula": "O2", "space_group": "P4_2/mnm", "share_of_atoms": 0.727, "formation_energy_eV_per_atom": -0.069, "structure_is_from": "the Materials Project"}, {"formula": "BaO2", "space_group": "I4/mmm", "share_of_atoms": 0.273, "formation_energy_eV_per_atom": -2.167, "structure_is_from": "the Materials Project"}], "energy_above_that_mixture_meV_per_atom": 189}, "notes_on_the_results": {"notes": ["The strongest bonds, judged by their lengths, form layers and separate O₂ groups, and the shortest contact between those is O–O at 3.04 Å. That joins two of one kind of part, and not parts of different kinds.", "Another structure of this formula, one from the Materials Project in space group P4/mcc, lies 22 meV per atom below the crystal. That structure has a formation energy of −0.474 eV per atom and 15.3 Å³ per atom, and is listed with 22 atoms in its primitive cell. On its own mesh of k-points, that structure's gap is 0.3 eV in r²SCAN+rVV10 (a full calculation may find another magnetic order, and a gap that differs by about 1 eV).", "The relaxed crystal is itself among the listed phases, one from the Materials Project, and the Materials Project or the COD lists a sample in its space group.", "The magnetic order is undecided, since the lowest states are too close to rank with confidence."]}, "run_times": {"relaxation_and_ground_state": ["The learned potential PET-MAD, first guess at the structure, which DFT may not use (11 atoms): 13 s on 4 vCPUs (AMD EPYC).", "r²SCAN+rVV10 single point, 7 runs (11 atoms): from 9 s (96 k-points, light settings) to 14 s (128 k-points, spin-polarised, light settings) on 4 vCPUs (AMD EPYC), summing to 78 s.", "r²SCAN+rVV10 single point, 9 runs (22 atoms, spin-polarised, light settings): from 6 s (54 k-points) to 11 s (64 k-points) on 16 vCPUs (AMD EPYC), summing to 81 s.", "r²SCAN+rVV10 relaxation, 7 runs (spin-polarised): from 6 s (11 atoms, 180 k-points, 2 steps) to 34 s (22 atoms, 75 k-points, 10 steps) on 16 vCPUs (AMD EPYC), summing to 99 s.", "r²SCAN+rVV10 single point with band energies, 2 runs (22 atoms, 100 k-points, spin-polarised): 13 s (bands at 10 k-points) and 23 s (bands at 58 k-points) on 16 vCPUs (AMD EPYC).", "Together these used 64 vCPU-minutes."]}}